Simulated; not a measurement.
{"formula": "Fr2ZnF4", "space_group": "I4/mmm", "property": "spin–orbit splittings at the band edges", "method": {"name": "r²SCAN with spin–orbit coupling", "program": "dft", "known_error": "In our tests on 11 semiconductors with no atom heavier than tellurium, r²SCAN's split-off energies were typically 5% under the measured ones (in Carrier and Wei, arXiv:cond-mat/0403409), while its gaps are usually too narrow, and its spin splittings have had only one test against measurement (Sakano et al., arXiv:1205.3005)."}, "notes": ["The bands, and so the gap, were made self-consistent with spin–orbit coupling, with no atom moved.", "The crystal has an inversion, which with time reversal keeps every level twofold, so no band's spins are split.", "Coordinates of k are in the reciprocal axes of the conventional cell.", "The remaining notes are on the crystal's structure and ground state.", "Rough estimates, from structures that learned potentials relaxed, put some other structures of this formula higher, and DFT didn't calculate them.", "Nearly all the compounds of Fr from which the hull is built are copies of like elements' compounds, so a missing competing phase is likelier than usual.", "The gap of a halide in r²SCAN is typically 25 to 35% too narrow, by our tests."], "structure": {"cell": {"a": 4.323, "c": 14.956}, "sites": [["Fr", "4e", 0, 0, 0.3526], ["Zn", "2a", 0, 0, 0], ["F", "4c", 0, 0.5, 0], ["F", "4e", 0, 0, 0.1306]], "relaxed_in": "r²SCAN", "starting_structure": "a guess, made by putting other elements into another crystal's structure, with its cell estimated from like compounds, by learned potentials and a fit to DFT's volumes"}, "values": {"r²SCAN_gap_without_the_coupling_eV": 4.96, "r²SCAN_gap_with_the_coupling_eV": 4.94, "valence_top_at": "zone-boundary point k = (0.5, 0.5, 0)", "conduction_bottom_at": "Γ", "valence_spin_splitting_meV": 0, "valence_spin_splitting_coefficient_α_eV_Å": 0, "conduction_spin_splitting_meV": 0, "conduction_spin_splitting_coefficient_α_eV_Å": 0}, "ground_state": {"method": "r²SCAN", "program": "dft", "energy_above_hull_meV_per_atom": 0, "magnetic_order": "none"}, "notes_on_the_results": {"notes": ["Without the coupling, neither edge is a threefold level that lies clear of the other bands, so no split-off energy is given."]}, "run_times": {"this_property": ["r²SCAN+SOC single point with band energies (7 atoms, 64 k-points, with a search for the band edges over many further k-points): 34 s on 16 vCPUs (AMD EPYC)."]}}